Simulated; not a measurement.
{"material": "amorphous Si₅₉Mg₃₆Al₅ oxide", "family": "silicate glasses and oxynitrides", "design": {"base": "Si", "second": "Mg", "second_percent": 36, "third": "Al", "third_percent": 5, "fourth": null, "fourth_percent": 0, "nitrogen": 0}, "nominal_atomic_percent": {"Al": 1.91, "Mg": 13.77, "O": 61.76, "Si": 22.56}, "method": "One cell of this glass, which learned potentials quenched from the melt and DFT then relaxed. One cell's values scatter about the glass's. Springs kept the hot anions from pairing. So fast a quench leaves more disorder than a real glass has, and the composition may really crystallise or unmix. VASP then calculated the cells in r²SCAN+rVV10 at one k-point, without spin. A cell counts as relaxed if no force is over 0.15 eV/Å. A learned potential proposes how the ions follow a strain or a field, and directions in which it slides are pinned. That can leave one cell's modulus a fifth too high. The moduli are Voigt's averages, an upper bound. Neighbours are counted within 1.32 times the cation's usual distance to its three nearest anions, and their means are over the cations. The mean bond length averages each kind of bond's median. The formation energy is from the elements' crystals and molecules, whose runs had their own cutoff and k-meshes, with no correction. The electrons' responses are plain r²SCAN's. The spectrum is of independent electrons on a finer mesh, with the empty bands raised by HSE06's shift. Tauc's line is fitted where α is 30,000 to 200,000 per cm, and no gap is given where it ends well below the cells' lowest transitions. The index is at 633 nm, from ε∞ in a finite field, with that spectrum's dispersion.", "check_against_measurements": {"summary": "Against measurements on dense films and bulk glasses of oxides and oxynitrides, this method's mean error, and its root-mean-square error in a change, were: density 1% low and 5% (45 cases); Young's modulus 18% low and 21% (29 cases); index 1% high and 3% (34 cases); dielectric constant κ 3% low and 37% (76 cases); Tauc gap 13% low and 23% (31 cases, and 1 with no value). Over amorphous materials of all sorts, they were 1% high and 2% for 50 bond lengths, and 1% high and 13% for 53 coordination numbers. No formation energy or thermal conductivity was compared.", "properties": {"density": {"bar": "met", "least_change_taken_as_resolved": "12%"}, "Young's modulus": {"bar": "missed, with an error in a change of 21% (23% among films), against a bar of 11% and 64% for predicting no change", "least_change_taken_as_resolved": "26%"}, "refractive index": {"bar": "missed, with an error in a change of 4.1% among films, against a bar of 3.5% and 19% for predicting no change", "least_change_taken_as_resolved": "7%"}, "dielectric constant κ": {"bar": "missed, with an error in a change of 37% (45% among films), against a bar of 15% and 90% for predicting no change", "least_change_taken_as_resolved": "57%"}, "Tauc gap": {"bar": "missed, with an error in a change of 23%, against a bar of 9% and 39% for predicting no change", "least_change_taken_as_resolved": "26%"}, "mean bond length": {"bar": "missed, with an error in a change of 2.7% among films, against a bar of 2% and 22% for predicting no change", "least_change_taken_as_resolved": "4%"}, "mean coordination number": {"bar": "missed, with an error in a change of 13% (15% among films), against a bar of 10% and 69% for predicting no change", "least_change_taken_as_resolved": "17%"}}}, "atoms_in_the_cell": {"Al": 2, "Mg": 14, "O": 63, "Si": 23}, "density_g_per_cm3": 2.688, "youngs_modulus_gpa": 94.512, "mean_coordination": 4.385, "mean_bond_length_angstrom": 1.803, "formation_energy_ev_per_atom": -2.956, "static_dielectric_constant": 6.286, "refractive_index": 1.574, "tauc_gap_ev": 5.738, "bulk_modulus_gpa": 68.342, "shear_modulus_gpa": 37.224, "electronic_dielectric_constant": 2.445, "hse06_gap_between_levels_at_gamma_ev": 5.475, "failures": [], "structure_from_the_learned_potential": {"cubic_cell_side_angstrom": 10.851, "positions_angstrom": {"Al": [[5.124, 8.62, 3.613], [0.8, 6.881, 10.826]], "Mg": [[7.653, 6.505, 5.163], [10.267, 7.196, 6.89], [6.679, 3.787, 5.771], [0.799, 2.52, 2.255], [0.944, 4.861, 7.992], [4.329, 6.984, 1.226], [0.575, 10.775, 0.662], [2.272, 7.783, 7.323], [9.794, 0.998, 8.13], [1.584, 1.411, 9.481], [6.066, 1.143, 0.991], [3.129, 0.444, 2.793], [9.447, 2.006, 0.214], [3.405, 5.578, 9.164]], "O": [[7.595, 2.351, 0.923], [4.552, 10.805, 1.5], [10.038, 5.667, 8.063], [7.751, 6.564, 9.097], [0.047, 10.776, 9.324], [9.018, 8.873, 8.963], [4.563, 4.39, 3.226], [0.512, 8.51, 7.885], [6.581, 4.721, 1.132], [4.805, 2.883, 1.041], [6.929, 7.788, 3.884], [8.42, 1.624, 9.425], [6.097, 3.334, 9.661], [2.654, 2.194, 6.108], [9.155, 4.353, 1.271], [1.321, 7.969, 3.624], [8.565, 4.128, 9.515], [8.018, 6.854, 1.421], [8.607, 0.355, 6.816], [5.065, 1.729, 3.363], [3.937, 7.243, 8.321], [2.333, 6.847, 1.315], [10.304, 3.322, 3.469], [3.604, 1.64, 8.374], [4.06, 9.862, 8.142], [1.139, 6.4, 6.293], [1.454, 5.419, 3.628], [0.532, 2.226, 7.781], [3.43, 9.464, 3.447], [7.667, 3.636, 3.319], [4.338, 8.756, 10.443], [5.025, 3.261, 6.664], [8.309, 7.617, 6.743], [9.577, 0.387, 1.297], [3.309, 5.226, 5.367], [0.255, 1.471, 5.227], [5.72, 10.151, 4.378], [1.078, 0.488, 2.779], [1.577, 6.076, 9.493], [2.503, 10.811, 10.702], [6.857, 1.621, 5.231], [0.892, 4.011, 5.889], [4.334, 6.93, 3.499], [0.392, 8.61, 10.592], [8.562, 4.626, 5.454], [4.496, 5.351, 10.732], [2.744, 2.462, 2.637], [7.322, 0.617, 2.779], [6.008, 0.624, 7.515], [8.296, 9.197, 2.099], [5.15, 0.37, 10.022], [7.494, 2.768, 7.402], [3.12, 8.294, 5.721], [9.642, 10.621, 3.884], [9.217, 5.796, 3.326], [5.939, 5.526, 5.189], [1.246, 10.019, 5.021], [2.811, 4.079, 8.055], [0.04, 6.645, 1.736], [0.58, 2.032, 0.278], [5.742, 8.29, 1.835], [9.881, 6.149, 10.644], [6.329, 8.578, 8.494]], "Si": [[1.702, 5.296, 5.244], [3.621, 2.928, 7.231], [9.368, 5.969, 1.608], [10.64, 9.17, 9.17], [8.754, 10.661, 2.524], [7.276, 7.977, 2.309], [9.064, 5.646, 9.32], [4.739, 8.517, 8.819], [0.317, 0.21, 4.207], [7.309, 1.211, 6.76], [2.334, 8.904, 4.516], [5.482, 4.115, 0.127], [1.406, 6.717, 2.651], [7.831, 7.971, 8.262], [4.018, 10.332, 0.075], [4.568, 5.58, 4.379], [9.116, 4.261, 3.975], [1.058, 2.408, 6.239], [6.232, 0.74, 4.003], [7.716, 3.722, 1.713], [7.588, 2.946, 9.038], [4.241, 2.961, 2.621], [4.73, 0.465, 8.428]]}}, "structure_relaxed_by_dft": {"cubic_cell_side_angstrom": 10.816, "positions_angstrom": {"Al": [[5.097, 8.599, 3.601], [0.799, 6.859, 10.791]], "Mg": [[7.63, 6.493, 5.148], [10.232, 7.188, 6.85], [6.673, 3.772, 5.749], [0.8, 2.525, 2.238], [0.925, 4.822, 7.979], [4.322, 6.964, 1.209], [0.576, 10.748, 0.662], [2.264, 7.764, 7.294], [9.773, 1.008, 8.098], [1.586, 1.429, 9.46], [6.061, 1.113, 0.963], [3.109, 0.451, 2.78], [9.424, 2.008, 0.214], [3.385, 5.556, 9.132]], "O": [[7.566, 2.332, 0.918], [4.545, 10.771, 1.505], [9.999, 5.66, 8.027], [7.706, 6.54, 9.06], [0.051, 10.755, 9.298], [8.984, 8.848, 8.956], [4.558, 4.388, 3.206], [0.513, 8.49, 7.862], [6.561, 4.703, 1.124], [4.789, 2.863, 1.034], [6.9, 7.768, 3.87], [8.391, 1.603, 9.399], [6.065, 3.32, 9.615], [2.642, 2.183, 6.073], [9.139, 4.323, 1.271], [1.302, 7.949, 3.617], [8.535, 4.108, 9.491], [7.978, 6.815, 1.408], [8.591, 0.328, 6.803], [5.045, 1.729, 3.366], [3.92, 7.208, 8.282], [2.337, 6.837, 1.304], [10.28, 3.294, 3.473], [3.589, 1.641, 8.345], [4.022, 9.829, 8.11], [1.132, 6.403, 6.252], [1.458, 5.395, 3.607], [0.534, 2.247, 7.774], [3.405, 9.437, 3.416], [7.645, 3.622, 3.319], [4.312, 8.721, 10.409], [5.024, 3.235, 6.623], [8.277, 7.605, 6.718], [9.555, 0.398, 1.303], [3.303, 5.204, 5.357], [0.225, 1.46, 5.241], [5.681, 10.117, 4.387], [1.067, 0.488, 2.782], [1.56, 6.041, 9.461], [2.49, 10.788, 10.677], [6.859, 1.612, 5.204], [0.885, 4.009, 5.875], [4.312, 6.915, 3.487], [0.398, 8.588, 10.567], [8.545, 4.617, 5.454], [4.47, 5.333, 10.696], [2.728, 2.461, 2.632], [7.288, 0.591, 2.762], [5.986, 0.613, 7.478], [8.295, 9.147, 2.081], [5.137, 0.362, 9.986], [7.484, 2.75, 7.371], [3.136, 8.264, 5.699], [9.601, 10.565, 3.889], [9.2, 5.777, 3.317], [5.929, 5.512, 5.185], [1.248, 9.991, 5.028], [2.804, 4.068, 8.015], [0.048, 6.617, 1.726], [0.582, 2.046, 0.278], [5.719, 8.277, 1.82], [9.841, 6.131, 10.61], [6.303, 8.572, 8.472]], "Si": [[1.699, 5.285, 5.225], [3.617, 2.918, 7.194], [9.34, 5.947, 1.595], [10.606, 9.149, 9.149], [8.728, 10.615, 2.518], [7.25, 7.948, 2.294], [9.025, 5.628, 9.285], [4.713, 8.488, 8.784], [0.307, 0.207, 4.21], [7.296, 1.193, 6.733], [2.33, 8.877, 4.504], [5.457, 4.097, 0.123], [1.411, 6.699, 2.641], [7.799, 7.958, 8.238], [4.002, 10.296, 0.083], [4.56, 5.566, 4.367], [9.099, 4.242, 3.976], [1.047, 2.409, 6.224], [6.206, 0.734, 3.992], [7.692, 3.702, 1.71], [7.559, 2.926, 9.008], [4.229, 2.954, 2.614], [4.711, 0.461, 8.394]]}}, "run_times": ["melt and quench on the learned potential PET-MAD-S 1.6 (with VASP's single points, to correct its pressure), 6 runs (102 atoms): 3,084 to 12,856 s each on 4 vCPUs (AMD EPYC, Intel Xeon).", "r²SCAN+rVV10 relaxation in VASP, 6 runs (102 atoms): 203 to 464 s each on 16 vCPUs (AMD EPYC, Intel Xeon).", "r²SCAN response to a field in VASP, 4 runs (102 atoms): 488 to 1,362 s each on 16 vCPUs (AMD EPYC, Intel Xeon).", "r²SCAN+rVV10 force constants in VASP, 4 runs (102 atoms): 345 to 581 s each on 16 vCPUs (AMD EPYC, Intel Xeon).", "r²SCAN+rVV10 elastic constants in VASP, 6 runs (102 atoms): 532 to 1,648 s each on 16 vCPUs (AMD EPYC, Intel Xeon).", "HSE06 levels in VASP, 4 runs (102 atoms): 80 to 133 s each on 16 vCPUs (AMD EPYC, Intel Xeon).", "r²SCAN optical spectrum in VASP, 4 runs (102 atoms): 314 to 429 s each on 16 vCPUs (Intel Xeon)."]}